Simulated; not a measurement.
{"formula": "SeO2", "space_group": "P4_2/mbc", "property": "relaxed structure and ground state", "method": {"name": "vdW-DF3-opt2", "program": "VASP 6.6.1", "in_general": "The crystal is relaxed with density functional theory in VASP, a plane-wave PAW code, using vdW-DF3-opt2, a nonlocal van der Waals functional, with spin. DFT starts from a learned potential's guess (PET-MAD or PET-OMat) where that lies near the starting structure, and from the starting structure too where the guess goes far. A few collinear magnetic orders are tried wherever a moment survives, and the relaxation keeps the starting symmetry unless such an order lowers it. All this is at 0 K, for perfectly ordered crystals, without zero-point energy, spin–orbit coupling or a Hubbard U. VASP gives the energies, forces and stresses, and our own optimiser moves the atoms and the cell, with the stress corrected for the finite cutoff."}, "values": {"volume_Å3_per_atom": 14.58, "density_g_per_cm3": 4.21, "formation_energy_eV_per_atom": -0.779, "band_gap_eV": 3.32, "least_direct_gap_eV": 3.65, "magnetic_order": "none"}, "structure": {"cell": {"a": 8.274, "c": 5.11}, "sites": [["Se", "8h", 0.1323, 0.2088, 0], ["O", "8g", 0.3675, 0.8675, 0.25], ["O", "8h", 0.0647, 0.8279, 0]], "relaxed_in": "vdW-DF3-opt2", "starting_structure": "a measured one from the Crystallography Open Database", "before_relaxation": {"space_group": "P4_2/mbc", "cell": {"a": 8.362, "c": 5.061}, "sites": [["Se", "8h", 0.1337, 0.2102, 0], ["O", "8g", 0.362, 0.862, 0.25], ["O", "8h", 0.0571, 0.8249, 0]]}}, "measured": ["Measured at 286 K: a = 8.362 Å and c = 5.061 Å (Ståhl et al., Zeitschrift für Kristallographie 202, 99, 1992; COD 9008418). The relaxed volume is 1.1% smaller. In the measured cell, the relaxed fractional coordinates put every atom within 0.07 Å of its measured place."], "notes_on_the_results": {"notes": ["Relaxed SeO₂: space group P4_2/mbc, 24 atoms in the primitive cell, 14.58 Å³ per atom, 4.21 g/cm³", "Neighbours: Se has 3 O (1 at 1.66 and 2 at 1.83 Å) [SeO₃ trigonal pyramid]. O1 has 2 Se at 1.83 Å (119° apart). O2 has 1 Se at 1.66 Å.", "The strongest bonds, judged by their lengths, form chains, and the shortest contact between those is Se–O at 2.69 Å.", "Formation energy: −0.779 eV per atom, from trigonal Se (space group P3_121) and O₂ molecules.", "Magnetism: no moments survive from a start with parallel spins.", "Band gap (vdW-DF3-opt2): 3.32 eV, indirect, from Z to M. The least direct gap is 3.65 eV, at Z."]}, "run_times": {"this_calculation": ["VASP, vdW-DF3-opt2 single point (24 atoms, 16 k-points, spin-polarised, light settings): 77 s on 32 vCPUs (AMD EPYC).", "The learned potential PET-OMat, finite-difference Hessian to precondition DFT's relaxation, 2 runs (24 atoms): 10 to 11 s each on 4 vCPUs (AMD EPYC).", "VASP, vdW-DF3-opt2 relaxation, 2 runs (24 atoms): 2.7 min (16 k-points, 5 steps) and 2.7 min (54 k-points, 3 steps) on 32 vCPUs.", "VASP, vdW-DF3-opt2 single point with band energies (24 atoms, 24 k-points, bands at 46 k-points): 2.4 min on 32 vCPUs (AMD EPYC).", "Together these used 4.8 vCPU-hours."]}}